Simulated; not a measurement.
{"material": "amorphous Mg₀.₈La₀.₂O₁.₁ on 4H-SiC", "family": "amorphous insulators on GaN and silicon carbide", "design": {"channel": "4H-SiC", "host": "Mg", "guest": "La", "share": 0.2, "nitrogen": 0}, "what": "one periodic stack of amorphous Mg₀.₈La₀.₂O₁.₁ and 4H-SiC(0001), with two interfaces", "formula": "La10Mg40C120H24O67Si120", "method": "Quenched from the melt with the learned potential PET-MAD, and partly relaxed in r²SCAN with the channel's inner planes held. The barriers use this stack's line-up, HSE06 edges for the channel, and dielectric-dependent PBE0 edges for the vibrating glass. The channel is two mirrored halves, whose backs are capped with hydrogen and face each other across a gap.", "check_against_measurements": {"summary": "Barriers for holes were compared with 18 photoemission values from three groups, mostly of simple oxides on GaN. A change of insulator within one group's values was 0.63 eV off, against 1.03 eV for predicting no change, but among the metal oxides alone it was hardly better than predicting no change. Barriers for electrons failed the same check (1.6 eV off, no better than no change), and oxynitrides, the interface's own dipole and the other properties are unchecked.", "properties": {"barrier for holes": {"bar": "missed, with an error in a change of 0.63 eV, where 0.5 was allowed and predicting no change gives 1.03", "least_change_taken_as_resolved": "0.65 eV"}}, "failed": {"barrier for electrons": "an error in a change of 1.63 eV, against a bar of 0.50 and 1.60 for predicting no change"}}, "known_limit": "Against 12 measured cases on GaN and SiC, ten of this method's conduction edges were within about 0.8 eV, as often high as low. MgO's was about 3 eV too low, and that of an oxide of Al and Ti 1.5 eV too high. So a change in the barrier for electrons between insulators was no better than predicting none.", "caveats": ["By our own rule, a cell is partly crystallised if its cations' strongest Bragg peak is over half a perfect crystal's. Glassy ones have 0.15 to 0.4 of it, and some lie between.", "The hybrid's gaps of these glasses can miss those of real films by about 2 eV either way. Silica's is 9.9 eV against a measured 8.9 (Afanas'ev and Stesmans, 2000), and MgO's barriers on GaN are 2.3 eV for holes and 0.1 for electrons, against a measured 1.2 and 2.8 (Supardan and colleagues, 2019)."], "why_null": "On GaN, this method put the conduction edge about 3 eV too low for MgO, and 1.5 eV too high for an oxide of Al and Ti, so it gives no barrier for electrons for insulators like those.", "quench_ps": 13.8, "partly_crystallised": false, "strongest_bragg_peak_of_the_cations": 0.367, "barriers_ev": {"electrons": null, "holes": 1.782}, "r2scan_gap_at_one_k_point_ev": 2.08, "largest_force_left_ev_angstrom": 0.024, "structure_from_learned_potential": {"lattice_angstrom": [[9.228, 5.328, 0.0], [-9.228, 5.328, 0.0], [0.0, 0.0, 45.181]], "sites_fractional": [["Si", 0.0025, 0.4988, 0.606], ["Si", 0.1667, 0.8337, 0.6066], ["Si", 0.0013, 0.9989, 0.607], ["Si", 0.1679, 0.333, 0.6069], ["Si", 0.335, 0.6678, 0.6064], ["Si", 0.3378, 0.1694, 0.606], ["Si", 0.5028, 0.5011, 0.6068], ["Si", 0.6655, 0.8341, 0.6059], ["Si", 0.501, 0.0004, 0.6062], ["Si", 0.6682, 0.3353, 0.6067], ["Si", 0.8358, 0.6685, 0.6074], ["Si", 0.8356, 0.1667, 0.6063], ["C", 0.1679, 0.6675, 0.5929], ["C", 0.3338, 0.0001, 0.5928], ["C", 0.1679, 0.1661, 0.5932], ["C", 0.3349, 0.5003, 0.5931], ["C", 0.5, 0.8339, 0.5922], ["C", 0.5026, 0.3353, 0.5924], ["C", 0.669, 0.6677, 0.5931], ["C", 0.8351, 0.9997, 0.5929], ["C", 0.6684, 0.168, 0.593], ["C", 0.8357, 0.5019, 0.5933], ["C", 0.0009, 0.8334, 0.5929], ["C", 0.0019, 0.3329, 0.5924], ["Si", 0.1668, 0.6669, 0.5508], ["Si", 0.3332, 0.9999, 0.5508], ["Si", 0.1666, 0.1665, 0.551], ["Si", 0.3335, 0.4999, 0.551], ["Si", 0.4999, 0.8334, 0.5506], ["Si", 0.5004, 0.3337, 0.5507], ["Si", 0.6671, 0.6667, 0.551], ["Si", 0.8338, 0.0, 0.5508], ["Si", 0.6669, 0.1669, 0.5509], ["Si", 0.8336, 0.5004, 0.551], ["Si", 0.9999, 0.8333, 0.5509], ["Si", 0.0003, 0.3332, 0.5507], ["C", 0.1667, 0.5, 0.537], ["C", 0.3333, 0.8333, 0.537], ["C", 0.1667, 1.0, 0.537], ["C", 0.3333, 0.3333, 0.537], ["C", 0.5, 0.6667, 0.537], ["C", 0.5, 0.1667, 0.537], ["C", 0.6667, 0.5, 0.537], ["C", 0.8333, 0.8333, 0.537], ["C", 0.6667, 1.0, 0.537], ["C", 0.8333, 0.3333, 0.537], ["C", 0.0, 0.6667, 0.537], ["C", 0.0, 0.1667, 0.537], ["Si", 0.1667, 0.5, 0.4951], ["Si", 0.3333, 0.8333, 0.4951], ["Si", 0.1667, 1.0, 0.4951], ["Si", 0.3333, 0.3333, 0.4951], ["Si", 0.5, 0.6667, 0.4951], ["Si", 0.5, 0.1667, 0.4951], ["Si", 0.6667, 0.5, 0.4951], ["Si", 0.8333, 0.8333, 0.4951], ["Si", 0.6667, 1.0, 0.4951], ["Si", 0.8333, 0.3333, 0.4951], ["Si", 0.0, 0.6667, 0.4951], ["Si", 0.0, 0.1667, 0.4951], ["C", 0.1667, 0.6667, 0.4811], ["C", 0.3333, 0.0, 0.4811], ["C", 0.1667, 0.1667, 0.4811], ["C", 0.3333, 0.5, 0.4811], ["C", 0.5, 0.8333, 0.4811], ["C", 0.5, 0.3333, 0.4811], ["C", 0.6667, 0.6667, 0.4811], ["C", 0.8333, 0.0, 0.4811], ["C", 0.6667, 0.1667, 0.4811], ["C", 0.8333, 0.5, 0.4811], ["C", 0.0, 0.8333, 0.4811], ["C", 0.0, 0.3333, 0.4811], ["Si", 0.1667, 0.6667, 0.4393], ["Si", 0.3333, 0.0, 0.4393], ["Si", 0.1667, 0.1667, 0.4393], ["Si", 0.3333, 0.5, 0.4393], ["Si", 0.5, 0.8333, 0.4393], ["Si", 0.5, 0.3333, 0.4393], ["Si", 0.6667, 0.6667, 0.4393], ["Si", 0.8333, 0.0, 0.4393], ["Si", 0.6667, 0.1667, 0.4393], ["Si", 0.8333, 0.5, 0.4393], ["Si", 0.0, 0.8333, 0.4393], ["Si", 0.0, 0.3333, 0.4393], ["C", 1.0, 0.5, 0.4255], ["C", 0.1667, 0.8333, 0.4255], ["C", 0.0, 0.0, 0.4255], ["C", 0.1667, 0.3333, 0.4255], ["C", 0.3333, 0.6667, 0.4255], ["C", 0.3333, 0.1667, 0.4255], ["C", 0.5, 0.5, 0.4255], ["C", 0.6667, 0.8333, 0.4255], ["C", 0.5, 1.0, 0.4255], ["C", 0.6667, 0.3333, 0.4255], ["C", 0.8333, 0.6667, 0.4255], ["C", 0.8333, 0.1667, 0.4255], ["Si", 1.0, 0.5, 0.3836], ["Si", 0.1667, 0.8333, 0.3836], ["Si", 0.0, 0.0, 0.3836], ["Si", 0.1667, 0.3333, 0.3836], ["Si", 0.3333, 0.6667, 0.3836], ["Si", 0.3333, 0.1667, 0.3836], ["Si", 0.5, 0.5, 0.3836], ["Si", 0.6667, 0.8333, 0.3836], ["Si", 0.5, 1.0, 0.3836], ["Si", 0.6667, 0.3333, 0.3836], ["Si", 0.8333, 0.6667, 0.3836], ["Si", 0.8333, 0.1667, 0.3836], ["C", 0.1667, 0.6667, 0.3697], ["C", 0.3333, 0.0, 0.3697], ["C", 0.1667, 0.1667, 0.3697], ["C", 0.3333, 0.5, 0.3697], ["C", 0.5, 0.8333, 0.3697], ["C", 0.5, 0.3333, 0.3697], ["C", 0.6667, 0.6667, 0.3697], ["C", 0.8333, 0.0, 0.3697], ["C", 0.6667, 0.1667, 0.3697], ["C", 0.8333, 0.5, 0.3697], ["C", 0.0, 0.8333, 0.3697], ["C", 0.0, 0.3333, 0.3697], ["H", 0.1667, 0.6667, 0.346], ["H", 0.3333, 0.0, 0.346], ["H", 0.1667, 0.1667, 0.346], ["H", 0.3333, 0.5, 0.346], ["H", 0.5, 0.8333, 0.346], ["H", 0.5, 0.3333, 0.346], ["H", 0.6667, 0.6667, 0.346], ["H", 0.8333, 0.0, 0.346], ["H", 0.6667, 0.1667, 0.346], ["H", 0.8333, 0.5, 0.346], ["H", 0.0, 0.8333, 0.346], ["H", 0.0, 0.3333, 0.346], ["Si", 0.9998, 0.5081, 0.0], ["Si", 0.1677, 0.8396, 0.9992], ["Si", 0.0017, 0.0012, 0.9981], ["Si", 0.1656, 0.3359, 0.9998], ["Si", 0.3334, 0.6754, 0.9989], ["Si", 0.3326, 0.1718, 0.0005], ["Si", 0.5014, 0.5047, 0.0076], ["Si", 0.668, 0.8377, 0.9975], ["Si", 0.5013, 0.0068, 0.9991], ["Si", 0.6713, 0.341, 0.0011], ["Si", 0.8352, 0.6708, 0.9991], ["Si", 0.8334, 0.1696, 0.9991], ["C", 0.1681, 0.6724, 0.0137], ["C", 0.3351, 0.0063, 0.0139], ["C", 0.1661, 0.1698, 0.0135], ["C", 0.3333, 0.5052, 0.0131], ["C", 0.5027, 0.8391, 0.0128], ["C", 0.5004, 0.3365, 0.0146], ["C", 0.6683, 0.672, 0.0136], ["C", 0.8341, 0.0017, 0.0125], ["C", 0.6678, 0.1711, 0.0137], ["C", 0.834, 0.506, 0.0147], ["C", 0.0002, 0.836, 0.0137], ["C", 0.0008, 0.3381, 0.0135], ["Si", 0.1669, 0.6681, 0.0554], ["Si", 0.3334, 0.0007, 0.0556], ["Si", 0.1656, 0.1662, 0.0555], ["Si", 0.3326, 0.501, 0.0563], ["Si", 0.5008, 0.835, 0.0551], ["Si", 0.4999, 0.333, 0.0568], ["Si", 0.6678, 0.6686, 0.0563], ["Si", 0.8334, 0.0002, 0.0548], ["Si", 0.667, 0.167, 0.0555], ["Si", 0.8341, 0.5013, 0.056], ["Si", 0.0003, 0.8337, 0.0553], ["Si", 0.9997, 0.3337, 0.0554], ["C", 0.1667, 0.5, 0.0695], ["C", 0.3333, 0.8333, 0.0695], ["C", 0.1667, 1.0, 0.0695], ["C", 0.3333, 0.3333, 0.0695], ["C", 0.5, 0.6667, 0.0695], ["C", 0.5, 0.1667, 0.0695], ["C", 0.6667, 0.5, 0.0695], ["C", 0.8333, 0.8333, 0.0695], ["C", 0.6667, 1.0, 0.0695], ["C", 0.8333, 0.3333, 0.0695], ["C", 0.0, 0.6667, 0.0695], ["C", 0.0, 0.1667, 0.0695], ["Si", 0.1667, 0.5, 0.1115], ["Si", 0.3333, 0.8333, 0.1115], ["Si", 0.1667, 1.0, 0.1115], ["Si", 0.3333, 0.3333, 0.1115], ["Si", 0.5, 0.6667, 0.1115], ["Si", 0.5, 0.1667, 0.1115], ["Si", 0.6667, 0.5, 0.1115], ["Si", 0.8333, 0.8333, 0.1115], ["Si", 0.6667, 1.0, 0.1115], ["Si", 0.8333, 0.3333, 0.1115], ["Si", 0.0, 0.6667, 0.1115], ["Si", 0.0, 0.1667, 0.1115], ["C", 0.1667, 0.6667, 0.1254], ["C", 0.3333, 0.0, 0.1254], ["C", 0.1667, 0.1667, 0.1254], ["C", 0.3333, 0.5, 0.1254], ["C", 0.5, 0.8333, 0.1254], ["C", 0.5, 0.3333, 0.1254], ["C", 0.6667, 0.6667, 0.1254], ["C", 0.8333, 0.0, 0.1254], ["C", 0.6667, 0.1667, 0.1254], ["C", 0.8333, 0.5, 0.1254], ["C", 0.0, 0.8333, 0.1254], ["C", 0.0, 0.3333, 0.1254], ["Si", 0.1667, 0.6667, 0.1672], ["Si", 0.3333, 0.0, 0.1672], ["Si", 0.1667, 0.1667, 0.1672], ["Si", 0.3333, 0.5, 0.1672], ["Si", 0.5, 0.8333, 0.1672], ["Si", 0.5, 0.3333, 0.1672], ["Si", 0.6667, 0.6667, 0.1672], ["Si", 0.8333, 0.0, 0.1672], ["Si", 0.6667, 0.1667, 0.1672], ["Si", 0.8333, 0.5, 0.1672], ["Si", 0.0, 0.8333, 0.1672], ["Si", 0.0, 0.3333, 0.1672], ["C", 1.0, 0.5, 0.181], ["C", 0.1667, 0.8333, 0.181], ["C", 0.0, 0.0, 0.181], ["C", 0.1667, 0.3333, 0.181], ["C", 0.3333, 0.6667, 0.181], ["C", 0.3333, 0.1667, 0.181], ["C", 0.5, 0.5, 0.181], ["C", 0.6667, 0.8333, 0.181], ["C", 0.5, 1.0, 0.181], ["C", 0.6667, 0.3333, 0.181], ["C", 0.8333, 0.6667, 0.181], ["C", 0.8333, 0.1667, 0.181], ["Si", 1.0, 0.5, 0.2229], ["Si", 0.1667, 0.8333, 0.2229], ["Si", 0.0, 0.0, 0.2229], ["Si", 0.1667, 0.3333, 0.2229], ["Si", 0.3333, 0.6667, 0.2229], ["Si", 0.3333, 0.1667, 0.2229], ["Si", 0.5, 0.5, 0.2229], ["Si", 0.6667, 0.8333, 0.2229], ["Si", 0.5, 1.0, 0.2229], ["Si", 0.6667, 0.3333, 0.2229], ["Si", 0.8333, 0.6667, 0.2229], ["Si", 0.8333, 0.1667, 0.2229], ["C", 0.1667, 0.6667, 0.2369], ["C", 0.3333, 0.0, 0.2369], ["C", 0.1667, 0.1667, 0.2369], ["C", 0.3333, 0.5, 0.2369], ["C", 0.5, 0.8333, 0.2369], ["C", 0.5, 0.3333, 0.2369], ["C", 0.6667, 0.6667, 0.2369], ["C", 0.8333, 0.0, 0.2369], ["C", 0.6667, 0.1667, 0.2369], ["C", 0.8333, 0.5, 0.2369], ["C", 0.0, 0.8333, 0.2369], ["C", 0.0, 0.3333, 0.2369], ["H", 0.1667, 0.6667, 0.2606], ["H", 0.3333, 0.0, 0.2606], ["H", 0.1667, 0.1667, 0.2606], ["H", 0.3333, 0.5, 0.2606], ["H", 0.5, 0.8333, 0.2606], ["H", 0.5, 0.3333, 0.2606], ["H", 0.6667, 0.6667, 0.2606], ["H", 0.8333, 0.0, 0.2606], ["H", 0.6667, 0.1667, 0.2606], ["H", 0.8333, 0.5, 0.2606], ["H", 0.0, 0.8333, 0.2606], ["H", 0.0, 0.3333, 0.2606], ["O", 0.0436, 0.9702, 0.8612], ["Mg", 0.3471, 0.3382, 0.667], ["Mg", 0.057, 0.1373, 0.8871], ["Mg", 0.3534, 0.9954, 0.7998], ["Mg", 0.0033, 0.6512, 0.6659], ["O", 0.4991, 0.9987, 0.6425], ["O", 0.4033, 0.9892, 0.8442], ["O", 0.2288, 0.1833, 0.9095], ["Mg", 0.6857, 0.3331, 0.7158], ["O", 0.1294, 0.3347, 0.8652], ["O", 0.1675, 0.3307, 0.6433], ["Mg", 0.6727, 0.5123, 0.6711], ["Mg", 0.4978, 0.5532, 0.7255], ["O", 0.7428, 0.0863, 0.8643], ["Mg", 0.1685, 0.3158, 0.8229], ["La", 0.3438, 0.817, 0.7344], ["Mg", 0.8122, 0.8345, 0.666], ["O", 0.6774, 0.2093, 0.8103], ["O", 0.8368, 0.1757, 0.9633], ["Mg", 0.8894, 0.0717, 0.7834], ["O", 0.5141, 0.3315, 0.6983], ["O", 0.6699, 0.8259, 0.9612], ["O", 0.1603, 0.6739, 0.8706], ["O", 0.4389, 0.523, 0.9187], ["O", 0.8974, 0.547, 0.7922], ["Mg", 0.3127, 0.3392, 0.9379], ["O", 0.2601, 0.1914, 0.8183], ["O", 0.9888, 0.274, 0.8001], ["O", 0.3383, 0.4907, 0.6923], ["O", 0.4707, 0.9153, 0.784], ["O", 0.8478, 0.4972, 0.6938], ["Mg", 0.2526, 0.4903, 0.7684], ["O", 0.103, 0.5342, 0.7561], ["Mg", 0.0747, 0.817, 0.8841], ["O", 0.7468, 0.9658, 0.8136], ["O", 0.6579, 0.8348, 0.6421], ["O", 0.336, 0.6848, 0.9632], ["O", 0.663, 0.3481, 0.9655], ["Mg", 0.8507, 0.844, 0.9373], ["Mg", 0.5887, 0.9995, 0.8329], ["Mg", 0.1823, 0.0173, 0.9389], ["O", 0.8267, 0.9977, 0.6918], ["Mg", 0.5084, 0.1639, 0.6679], ["La", 0.7133, 0.4483, 0.8287], ["La", 0.3959, 0.5348, 0.8692], ["O", 0.6582, 0.676, 0.6926], ["O", 0.3502, 0.0834, 0.7589], ["O", 0.6802, 0.1764, 0.6904], ["Mg", 0.6598, 0.9993, 0.6682], ["O", 0.5101, 0.773, 0.8488], ["O", 0.8662, 0.9932, 0.9062], ["Mg", 0.0137, 0.5008, 0.7172], ["Mg", 0.6445, 0.1067, 0.7718], ["O", 0.7783, 0.2848, 0.7464], ["O", 0.3325, 0.9995, 0.6923], ["Mg", 0.3332, 0.8363, 0.6678], ["O", 0.2921, 0.5244, 0.8111], ["O", 0.9206, 0.359, 0.9114], ["O", 0.3468, 0.1748, 0.6424], ["Mg", 0.4918, 0.7057, 0.9374], ["Mg", 0.1877, 0.0166, 0.6657], ["Mg", 0.0003, 0.1562, 0.6686], ["La", 0.8986, 0.7492, 0.7747], ["Mg", 0.342, 0.1539, 0.7187], ["O", 0.4982, 0.0159, 0.9626], ["O", 0.0092, 0.3243, 0.6977], ["O", 0.7572, 0.6945, 0.8174], ["O", 0.8414, 0.6743, 0.6447], ["O", 0.746, 0.0137, 0.7508], ["O", 0.6697, 0.3395, 0.6432], ["Mg", 0.8352, 0.3304, 0.6649], ["Mg", 0.0039, 0.3501, 0.948], ["O", 0.416, 0.6587, 0.7495], ["O", 0.2615, 0.9343, 0.906], ["O", 0.3351, 0.6701, 0.6429], ["O", 0.0056, 0.4939, 0.6426], ["O", 0.1704, 0.3443, 0.9637], ["Mg", 0.3628, 0.842, 0.8763], ["Mg", 0.0393, 0.4535, 0.8783], ["O", 0.9893, 0.5093, 0.9643], ["O", 0.5011, 0.8384, 0.6952], ["O", 0.1619, 0.8332, 0.6436], ["O", 0.5067, 0.5018, 0.6432], ["La", 0.387, 0.1691, 0.8733], ["O", 0.1444, 0.8444, 0.8049], ["Mg", 0.2374, 0.1696, 0.7749], ["O", 0.1797, 0.8554, 0.9635], ["La", 0.1271, 0.6314, 0.8187], ["O", 0.8397, 0.1668, 0.6427], ["O", 0.5178, 0.4215, 0.8575], ["O", 0.2807, 0.3381, 0.7509], ["La", 0.7781, 0.868, 0.8602], ["O", 0.002, 0.9925, 0.6441], ["Mg", 0.508, 0.1893, 0.9456], ["Mg", 0.4945, 0.6695, 0.669], ["Mg", 0.8175, 0.1564, 0.7181], ["O", 0.4752, 0.8413, 0.9106], ["Mg", 0.1025, 0.9919, 0.821], ["La", 0.812, 0.5014, 0.9266], ["O", 0.3407, 0.1881, 0.9637], ["O", 0.1866, 0.1683, 0.6925], ["O", 0.8256, 0.6719, 0.9634], ["O", 0.1635, 0.6641, 0.6928], ["La", 0.7087, 0.0866, 0.9151], ["Mg", 0.3304, 0.8468, 0.9395], ["Mg", 0.6905, 0.8468, 0.722], ["Mg", 0.1809, 0.5041, 0.6677], ["La", 0.5585, 0.7413, 0.794], ["O", 0.9126, 0.4383, 0.8461], ["Mg", 0.849, 0.2343, 0.8341], ["Mg", 0.9182, 0.3878, 0.7766], ["O", 0.0281, 0.0084, 0.7811], ["Mg", 0.1837, 0.3246, 0.7145], ["O", 0.8838, 0.7242, 0.9032], ["O", 0.6835, 0.6966, 0.7525], ["O", 0.0114, 0.9943, 0.9623], ["O", 0.5806, 0.2359, 0.9063]]}, "structure_after_r2scan": {"lattice_angstrom": [[9.228, 5.328, 0.0], [-9.228, 5.328, 0.0], [0.0, 0.0, 45.181]], "sites_fractional": [["Si", 0.0006, 0.4955, 0.606], ["Si", 0.1647, 0.8302, 0.6066], ["Si", 0.9994, 0.9958, 0.6068], ["Si", 0.1661, 0.33, 0.6068], ["Si", 0.3329, 0.6644, 0.6065], ["Si", 0.3358, 0.1661, 0.6058], ["Si", 0.5008, 0.498, 0.6067], ["Si", 0.6636, 0.8309, 0.6058], ["Si", 0.4991, 0.9971, 0.6061], ["Si", 0.6662, 0.3321, 0.6067], ["Si", 0.834, 0.6653, 0.6073], ["Si", 0.8337, 0.1634, 0.6062], ["C", 0.1662, 0.6645, 0.5929], ["C", 0.3321, 0.9972, 0.5928], ["C", 0.1664, 0.1636, 0.5931], ["C", 0.3333, 0.4978, 0.5931], ["C", 0.4982, 0.831, 0.5922], ["C", 0.5009, 0.3326, 0.5923], ["C", 0.6674, 0.665, 0.5931], ["C", 0.8333, 0.9969, 0.5928], ["C", 0.6666, 0.1651, 0.5929], ["C", 0.834, 0.4989, 0.5932], ["C", 0.9993, 0.8306, 0.5928], ["C", 0.0002, 0.3302, 0.5924], ["Si", 0.1666, 0.6664, 0.5509], ["Si", 0.3329, 0.9993, 0.5509], ["Si", 0.1664, 0.166, 0.551], ["Si", 0.3333, 0.4995, 0.5511], ["Si", 0.4995, 0.8328, 0.5507], ["Si", 0.5002, 0.3333, 0.5508], ["Si", 0.6669, 0.6662, 0.5511], ["Si", 0.8335, 0.9995, 0.5509], ["Si", 0.6666, 0.1664, 0.551], ["Si", 0.8333, 0.4999, 0.5511], ["Si", 0.9997, 0.8327, 0.5509], ["Si", 0.0001, 0.3327, 0.5508], ["C", 0.1667, 0.5, 0.537], ["C", 0.3333, 0.8333, 0.537], ["C", 0.1667, 1.0, 0.537], ["C", 0.3333, 0.3333, 0.537], ["C", 0.5, 0.6667, 0.537], ["C", 0.5, 0.1667, 0.537], ["C", 0.6667, 0.5, 0.537], ["C", 0.8333, 0.8333, 0.537], ["C", 0.6667, 1.0, 0.537], ["C", 0.8333, 0.3333, 0.537], ["C", 0.0, 0.6667, 0.537], ["C", 0.0, 0.1667, 0.537], ["Si", 0.1667, 0.5, 0.4951], ["Si", 0.3333, 0.8333, 0.4951], ["Si", 0.1667, 1.0, 0.4951], ["Si", 0.3333, 0.3333, 0.4951], ["Si", 0.5, 0.6667, 0.4951], ["Si", 0.5, 0.1667, 0.4951], ["Si", 0.6667, 0.5, 0.4951], ["Si", 0.8333, 0.8333, 0.4951], ["Si", 0.6667, 1.0, 0.4951], ["Si", 0.8333, 0.3333, 0.4951], ["Si", 0.0, 0.6667, 0.4951], ["Si", 0.0, 0.1667, 0.4951], ["C", 0.1667, 0.6667, 0.4811], ["C", 0.3333, 0.0, 0.4811], ["C", 0.1667, 0.1667, 0.4811], ["C", 0.3333, 0.5, 0.4811], ["C", 0.5, 0.8333, 0.4811], ["C", 0.5, 0.3333, 0.4811], ["C", 0.6667, 0.6667, 0.4811], ["C", 0.8333, 0.0, 0.4811], ["C", 0.6667, 0.1667, 0.4811], ["C", 0.8333, 0.5, 0.4811], ["C", 0.0, 0.8333, 0.4811], ["C", 0.0, 0.3333, 0.4811], ["Si", 0.1667, 0.6667, 0.4393], ["Si", 0.3333, 0.0, 0.4393], ["Si", 0.1667, 0.1667, 0.4393], ["Si", 0.3333, 0.5, 0.4393], ["Si", 0.5, 0.8333, 0.4393], ["Si", 0.5, 0.3333, 0.4393], ["Si", 0.6667, 0.6667, 0.4393], ["Si", 0.8333, 0.0, 0.4393], ["Si", 0.6667, 0.1667, 0.4393], ["Si", 0.8333, 0.5, 0.4393], ["Si", 0.0, 0.8333, 0.4393], ["Si", 0.0, 0.3333, 0.4393], ["C", 1.0, 0.5, 0.4255], ["C", 0.1667, 0.8333, 0.4255], ["C", 0.0, 0.0, 0.4255], ["C", 0.1667, 0.3333, 0.4255], ["C", 0.3333, 0.6667, 0.4255], ["C", 0.3333, 0.1667, 0.4255], ["C", 0.5, 0.5, 0.4255], ["C", 0.6667, 0.8333, 0.4255], ["C", 0.5, 1.0, 0.4255], ["C", 0.6667, 0.3333, 0.4255], ["C", 0.8333, 0.6667, 0.4255], ["C", 0.8333, 0.1667, 0.4255], ["Si", 1.0, 0.5, 0.3836], ["Si", 0.1667, 0.8333, 0.3836], ["Si", 0.0, 0.0, 0.3836], ["Si", 0.1667, 0.3333, 0.3836], ["Si", 0.3333, 0.6667, 0.3836], ["Si", 0.3333, 0.1667, 0.3836], ["Si", 0.5, 0.5, 0.3836], ["Si", 0.6667, 0.8333, 0.3836], ["Si", 0.5, 1.0, 0.3836], ["Si", 0.6667, 0.3333, 0.3836], ["Si", 0.8333, 0.6667, 0.3836], ["Si", 0.8333, 0.1667, 0.3836], ["C", 0.1667, 0.6667, 0.3697], ["C", 0.3333, 0.0, 0.3697], ["C", 0.1667, 0.1667, 0.3697], ["C", 0.3333, 0.5, 0.3697], ["C", 0.5, 0.8333, 0.3697], ["C", 0.5, 0.3333, 0.3697], ["C", 0.6667, 0.6667, 0.3697], ["C", 0.8333, 0.0, 0.3697], ["C", 0.6667, 0.1667, 0.3697], ["C", 0.8333, 0.5, 0.3697], ["C", 0.0, 0.8333, 0.3697], ["C", 0.0, 0.3333, 0.3697], ["H", 0.1667, 0.6667, 0.346], ["H", 0.3333, 0.0, 0.346], ["H", 0.1667, 0.1667, 0.346], ["H", 0.3333, 0.5, 0.346], ["H", 0.5, 0.8333, 0.346], ["H", 0.5, 0.3333, 0.346], ["H", 0.6667, 0.6667, 0.346], ["H", 0.8333, 0.0, 0.346], ["H", 0.6667, 0.1667, 0.346], ["H", 0.8333, 0.5, 0.346], ["H", 0.0, 0.8333, 0.346], ["H", 0.0, 0.3333, 0.346], ["Si", 0.9986, 0.5047, 0.9999], ["Si", 0.1664, 0.8364, 0.9994], ["Si", 0.9997, 0.9979, 0.9982], ["Si", 0.1645, 0.3328, 0.9999], ["Si", 0.3316, 0.6723, 0.9989], ["Si", 0.3307, 0.1683, 0.0006], ["Si", 0.5007, 0.5025, 0.0083], ["Si", 0.6657, 0.8343, 0.9977], ["Si", 0.4997, 0.003, 0.9992], ["Si", 0.6697, 0.338, 0.0011], ["Si", 0.8339, 0.6672, 0.9992], ["Si", 0.8313, 0.166, 0.9991], ["C", 0.1664, 0.6694, 0.0138], ["C", 0.3339, 0.0035, 0.014], ["C", 0.1647, 0.1669, 0.0136], ["C", 0.3323, 0.5026, 0.0132], ["C", 0.5009, 0.8359, 0.0129], ["C", 0.4989, 0.3341, 0.0147], ["C", 0.6675, 0.6697, 0.0138], ["C", 0.8327, 0.999, 0.0125], ["C", 0.6663, 0.1684, 0.0138], ["C", 0.8331, 0.5029, 0.0146], ["C", 0.999, 0.8334, 0.0138], ["C", 0.9995, 0.3352, 0.0135], ["Si", 0.1666, 0.6676, 0.0553], ["Si", 0.333, 0.0002, 0.0555], ["Si", 0.1652, 0.1655, 0.0554], ["Si", 0.3325, 0.5006, 0.0563], ["Si", 0.5005, 0.8346, 0.055], ["Si", 0.4997, 0.3326, 0.0568], ["Si", 0.6677, 0.6681, 0.0563], ["Si", 0.833, 0.9997, 0.0547], ["Si", 0.6669, 0.1666, 0.0554], ["Si", 0.8341, 0.5008, 0.0558], ["Si", 0.0, 0.833, 0.0552], ["Si", 0.9994, 0.3331, 0.0552], ["C", 0.1667, 0.5, 0.0695], ["C", 0.3333, 0.8333, 0.0695], ["C", 0.1667, 1.0, 0.0695], ["C", 0.3333, 0.3333, 0.0695], ["C", 0.5, 0.6667, 0.0695], ["C", 0.5, 0.1667, 0.0695], ["C", 0.6667, 0.5, 0.0695], ["C", 0.8333, 0.8333, 0.0695], ["C", 0.6667, 1.0, 0.0695], ["C", 0.8333, 0.3333, 0.0695], ["C", 0.0, 0.6667, 0.0695], ["C", 0.0, 0.1667, 0.0695], ["Si", 0.1667, 0.5, 0.1115], ["Si", 0.3333, 0.8333, 0.1115], ["Si", 0.1667, 1.0, 0.1115], ["Si", 0.3333, 0.3333, 0.1115], ["Si", 0.5, 0.6667, 0.1115], ["Si", 0.5, 0.1667, 0.1115], ["Si", 0.6667, 0.5, 0.1115], ["Si", 0.8333, 0.8333, 0.1115], ["Si", 0.6667, 1.0, 0.1115], ["Si", 0.8333, 0.3333, 0.1115], ["Si", 0.0, 0.6667, 0.1115], ["Si", 0.0, 0.1667, 0.1115], ["C", 0.1667, 0.6667, 0.1254], ["C", 0.3333, 0.0, 0.1254], ["C", 0.1667, 0.1667, 0.1254], ["C", 0.3333, 0.5, 0.1254], ["C", 0.5, 0.8333, 0.1254], ["C", 0.5, 0.3333, 0.1254], ["C", 0.6667, 0.6667, 0.1254], ["C", 0.8333, 0.0, 0.1254], ["C", 0.6667, 0.1667, 0.1254], ["C", 0.8333, 0.5, 0.1254], ["C", 0.0, 0.8333, 0.1254], ["C", 0.0, 0.3333, 0.1254], ["Si", 0.1667, 0.6667, 0.1672], ["Si", 0.3333, 0.0, 0.1672], ["Si", 0.1667, 0.1667, 0.1672], ["Si", 0.3333, 0.5, 0.1672], ["Si", 0.5, 0.8333, 0.1672], ["Si", 0.5, 0.3333, 0.1672], ["Si", 0.6667, 0.6667, 0.1672], ["Si", 0.8333, 0.0, 0.1672], ["Si", 0.6667, 0.1667, 0.1672], ["Si", 0.8333, 0.5, 0.1672], ["Si", 0.0, 0.8333, 0.1672], ["Si", 0.0, 0.3333, 0.1672], ["C", 1.0, 0.5, 0.181], ["C", 0.1667, 0.8333, 0.181], ["C", 0.0, 0.0, 0.181], ["C", 0.1667, 0.3333, 0.181], ["C", 0.3333, 0.6667, 0.181], ["C", 0.3333, 0.1667, 0.181], ["C", 0.5, 0.5, 0.181], ["C", 0.6667, 0.8333, 0.181], ["C", 0.5, 1.0, 0.181], ["C", 0.6667, 0.3333, 0.181], ["C", 0.8333, 0.6667, 0.181], ["C", 0.8333, 0.1667, 0.181], ["Si", 1.0, 0.5, 0.2229], ["Si", 0.1667, 0.8333, 0.2229], ["Si", 0.0, 0.0, 0.2229], ["Si", 0.1667, 0.3333, 0.2229], ["Si", 0.3333, 0.6667, 0.2229], ["Si", 0.3333, 0.1667, 0.2229], ["Si", 0.5, 0.5, 0.2229], ["Si", 0.6667, 0.8333, 0.2229], ["Si", 0.5, 1.0, 0.2229], ["Si", 0.6667, 0.3333, 0.2229], ["Si", 0.8333, 0.6667, 0.2229], ["Si", 0.8333, 0.1667, 0.2229], ["C", 0.1667, 0.6667, 0.2369], ["C", 0.3333, 0.0, 0.2369], ["C", 0.1667, 0.1667, 0.2369], ["C", 0.3333, 0.5, 0.2369], ["C", 0.5, 0.8333, 0.2369], ["C", 0.5, 0.3333, 0.2369], ["C", 0.6667, 0.6667, 0.2369], ["C", 0.8333, 0.0, 0.2369], ["C", 0.6667, 0.1667, 0.2369], ["C", 0.8333, 0.5, 0.2369], ["C", 0.0, 0.8333, 0.2369], ["C", 0.0, 0.3333, 0.2369], ["H", 0.1667, 0.6667, 0.2606], ["H", 0.3333, 0.0, 0.2606], ["H", 0.1667, 0.1667, 0.2606], ["H", 0.3333, 0.5, 0.2606], ["H", 0.5, 0.8333, 0.2606], ["H", 0.5, 0.3333, 0.2606], ["H", 0.6667, 0.6667, 0.2606], ["H", 0.8333, 0.0, 0.2606], ["H", 0.6667, 0.1667, 0.2606], ["H", 0.8333, 0.5, 0.2606], ["H", 0.0, 0.8333, 0.2606], ["H", 0.0, 0.3333, 0.2606], ["O", 0.0357, 0.9511, 0.8611], ["Mg", 0.3429, 0.3311, 0.6666], ["Mg", 0.0482, 0.1191, 0.8867], ["Mg", 0.3459, 0.9758, 0.7999], ["Mg", 0.9997, 0.6445, 0.666], ["O", 0.4958, 0.9932, 0.6425], ["O", 0.402, 0.9718, 0.844], ["O", 0.2228, 0.1742, 0.9091], ["Mg", 0.6799, 0.3238, 0.7153], ["O", 0.1163, 0.3129, 0.864], ["O", 0.1648, 0.3259, 0.6432], ["Mg", 0.6697, 0.5054, 0.6704], ["Mg", 0.496, 0.5439, 0.7245], ["O", 0.7393, 0.0672, 0.8637], ["Mg", 0.1617, 0.2958, 0.8219], ["La", 0.3401, 0.801, 0.734], ["Mg", 0.809, 0.8279, 0.6657], ["O", 0.6788, 0.1912, 0.8093], ["O", 0.8332, 0.17, 0.9634], ["Mg", 0.8779, 0.0498, 0.7832], ["O", 0.5089, 0.3241, 0.6981], ["O", 0.6651, 0.8183, 0.9615], ["O", 0.1592, 0.6572, 0.8704], ["O", 0.4339, 0.5135, 0.9193], ["O", 0.888, 0.5267, 0.7921], ["Mg", 0.307, 0.3282, 0.9379], ["O", 0.2526, 0.171, 0.8178], ["O", 0.9814, 0.2527, 0.7996], ["O", 0.334, 0.4821, 0.6922], ["O", 0.4654, 0.8976, 0.7845], ["O", 0.8428, 0.4891, 0.6936], ["Mg", 0.2434, 0.4702, 0.768], ["O", 0.0935, 0.5139, 0.7564], ["Mg", 0.0711, 0.8006, 0.8841], ["O", 0.7383, 0.937, 0.8135], ["O", 0.6553, 0.8294, 0.642], ["O", 0.3329, 0.6792, 0.9632], ["O", 0.6575, 0.3433, 0.9655], ["Mg", 0.8459, 0.8334, 0.9381], ["Mg", 0.5883, 0.9874, 0.8312], ["Mg", 0.1765, 0.0087, 0.9392], ["O", 0.8233, 0.9902, 0.6916], ["Mg", 0.5037, 0.1567, 0.6676], ["La", 0.7032, 0.424, 0.8284], ["La", 0.3861, 0.5062, 0.8694], ["O", 0.6554, 0.669, 0.6922], ["O", 0.3482, 0.0687, 0.7587], ["O", 0.6757, 0.1684, 0.6899], ["Mg", 0.656, 0.9921, 0.6679], ["O", 0.4987, 0.7467, 0.8504], ["O", 0.8595, 0.9753, 0.9064], ["Mg", 0.0061, 0.4893, 0.7175], ["Mg", 0.633, 0.0918, 0.7704], ["O", 0.7693, 0.2726, 0.7459], ["O", 0.3278, 0.9926, 0.6919], ["Mg", 0.3295, 0.8306, 0.6676], ["O", 0.2852, 0.5052, 0.8106], ["O", 0.9183, 0.3476, 0.9113], ["O", 0.3436, 0.1693, 0.6422], ["Mg", 0.4872, 0.698, 0.9375], ["Mg", 0.1842, 0.0102, 0.6653], ["Mg", 0.9967, 0.1495, 0.6682], ["La", 0.8853, 0.7285, 0.7757], ["Mg", 0.3365, 0.1449, 0.7187], ["O", 0.4954, 0.0091, 0.9629], ["O", 0.0042, 0.3165, 0.6972], ["O", 0.7392, 0.6645, 0.8179], ["O", 0.8386, 0.6687, 0.6445], ["O", 0.7391, 0.0026, 0.7503], ["O", 0.6666, 0.3345, 0.6431], ["Mg", 0.832, 0.3237, 0.6647], ["Mg", 0.0016, 0.3423, 0.9482], ["O", 0.4067, 0.6394, 0.7493], ["O", 0.2517, 0.9234, 0.9067], ["O", 0.3312, 0.6644, 0.643], ["O", 0.0024, 0.4888, 0.6426], ["O", 0.169, 0.3394, 0.9638], ["Mg", 0.3686, 0.8171, 0.8741], ["Mg", 0.0352, 0.4391, 0.878], ["O", 0.9883, 0.5028, 0.9642], ["O", 0.4964, 0.8291, 0.6948], ["O", 0.1589, 0.827, 0.6435], ["O", 0.5033, 0.4967, 0.6431], ["La", 0.3782, 0.143, 0.874], ["O", 0.1375, 0.8253, 0.8052], ["Mg", 0.2274, 0.147, 0.7745], ["O", 0.178, 0.8507, 0.9638], ["La", 0.1177, 0.6107, 0.8182], ["O", 0.8369, 0.1615, 0.6425], ["O", 0.5091, 0.3949, 0.8582], ["O", 0.2677, 0.315, 0.7507], ["La", 0.7679, 0.8469, 0.8607], ["O", 0.9987, 0.9879, 0.6437], ["Mg", 0.505, 0.181, 0.946], ["Mg", 0.4913, 0.6624, 0.6685], ["Mg", 0.812, 0.1465, 0.7177], ["O", 0.4739, 0.836, 0.9109], ["Mg", 0.0943, 0.9726, 0.8208], ["La", 0.8112, 0.4919, 0.927], ["O", 0.3381, 0.1826, 0.9638], ["O", 0.1809, 0.1598, 0.6919], ["O", 0.8226, 0.6651, 0.9636], ["O", 0.1576, 0.6555, 0.6934], ["La", 0.7051, 0.0739, 0.9151], ["Mg", 0.3272, 0.8408, 0.9392], ["Mg", 0.6893, 0.8376, 0.7219], ["Mg", 0.1768, 0.497, 0.6677], ["La", 0.5455, 0.7168, 0.7947], ["O", 0.9073, 0.4221, 0.8461], ["Mg", 0.8503, 0.2201, 0.8347], ["Mg", 0.9076, 0.3659, 0.7766], ["O", 0.0178, 0.9863, 0.781], ["Mg", 0.1785, 0.3149, 0.7141], ["O", 0.8781, 0.7072, 0.9028], ["O", 0.6761, 0.6824, 0.7523], ["O", 0.0073, 0.989, 0.9624], ["O", 0.5754, 0.2162, 0.9066]]}, "definitions": "The barrier for holes is the channel's valence edge less the insulator's, and that for electrons is the insulator's conduction edge less the channel's. By our own rule, the glass's valence edge passes over one filled level for every 20 anions, which in oxides usually puts it 0.2 to 0.7 eV under the highest, and with nitrogen can put it further. Its conduction edge passes over up to as many empty levels that are spread over fewer than ten atoms.", "run_times": ["r²SCAN and HSE06 on the channel's crystal (8 atoms): 8 s on 16 vCPUs (Intel Xeon).", "melt, quench and vibrations of the glass with PET-MAD, 6 runs (126 atoms): 1,002 to 2,464 s each on 4 vCPUs (AMD EPYC, Intel Xeon).", "r²SCAN relaxation of the glass in the DFT code, 6 runs (126 atoms): 178 to 383 s each on 16 vCPUs (AMD EPYC, Intel Xeon).", "levels of the glass in the DFT code, once with HSE06 and twice with dielectric-dependent PBE0, 6 runs (126 atoms): 284 to 640 s each on 16 vCPUs (AMD EPYC, Intel Xeon).", "melt and quench of the insulator on the channel with PET-MAD, 10 runs (285 atoms): 657 to 2,538 s each on 16 vCPUs (AMD EPYC, Intel Xeon).", "r²SCAN relaxation of the stack in the DFT code, 10 runs (381 atoms): 284 to 684 s each on 16 vCPUs (Intel Xeon)."]}